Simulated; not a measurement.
{"formula": "BeCl2", "space_group": "Ibam", "property": "relaxed structure and ground state", "method": {"name": "r²SCAN0", "program": "dft", "in_general": "The crystal is relaxed with density functional theory in a plane-wave PAW code, using r²SCAN0, a hybrid of r²SCAN with a quarter of exact exchange, with spin. DFT starts from a learned potential's guess (PET-MAD or PET-OMat) where that lies near the starting structure, and from the starting structure too where the guess goes far. A few collinear magnetic orders are tried wherever a moment survives, and the relaxation keeps the starting symmetry unless such an order lowers it. All this is at 0 K, for perfectly ordered crystals, without zero-point energy, spin–orbit coupling, a Hubbard U or long-range dispersion forces. Here r²SCAN relaxes each crystal first and searches its magnetic orders. r²SCAN0 then relaxes it again on a coarser k-mesh, and its energy is corrected to the usual mesh by the change that r²SCAN shows between the two. In HSE06, where we tested it, that leaves an error of about 2 meV per atom in an insulator, and up to 20 in a metal. Where both functionals give a crystal no moments and a gap of over 0.15 eV, and r²SCAN shows that the coarser mesh displaces its structure, that is corrected in the same way."}, "structure": {"cell": {"a": 5.414, "b": 10.083, "c": 5.215}, "sites": [["Be", "4a", 0, 0, 0.25], ["Cl", "8j", 0.2016, 0.1085, 0]], "relaxed_in": "r²SCAN0", "starting_structure": "a measured one from the Crystallography Open Database", "before_relaxation": {"space_group": "Ibam", "cell": {"a": 5.285, "b": 9.807, "c": 5.227}, "sites": [["Be", "4a", 0, 0, 0.25], ["Cl", "8j", 0.207, 0.1117, 0]]}}, "values": {"volume_Å3_per_atom": 23.73, "density_g_per_cm3": 1.86, "formation_energy_eV_per_atom": -1.671, "band_gap_eV": 9.02, "least_direct_gap_eV": 9.32, "magnetic_order": "none"}, "measured": ["Measured at an unlisted temperature: a = 5.285 Å, b = 9.807 Å and c = 5.227 Å (Zhurnal Neorganicheskoi Khimii 45, 1619, 2000; COD 1526848). The relaxed volume is 5.1% larger. In the measured cell, the relaxed fractional coordinates put every atom within 0.05 Å of its measured place."], "notes_on_the_results": {"notes": ["Relaxed BeCl₂: space group Ibam, 6 atoms in the primitive cell, 23.73 Å³ per atom, 1.86 g/cm³", "Neighbours: Be has 4 Cl at 2.02 Å [BeCl₄ tetrahedron, angles 100 to 115°]. Cl has 2 Be at 2.02 Å (80° apart). The shortest Be–Be distance is 2.61 Å.", "The strongest bonds, judged by their lengths, form chains, and the shortest contact between those is Cl–Cl at 3.90 Å.", "Formation energy: −1.671 eV per atom, from hcp Be (space group P6_3/mmc) and Cl₂ molecules.", "Magnetism: no moments.", "r²SCAN had relaxed the crystal to 23.70 Å³ per atom.", "Band gap (r²SCAN0): 9.02 eV, indirect, from a point near k = (0.53, 0, 0) to Γ. The least direct gap is 9.32 eV, at Γ. On this structure r²SCAN's gap is 7.22 eV, and its least direct gap is 7.50 eV. Here k is in the reciprocal axes of the conventional cell."]}, "run_times": {"this_calculation": ["r²SCAN single point, 3 runs (6 atoms): from 4 s (3×3×3 k-mesh) to 10 s (72 k-points, spin-polarised) on 4 vCPUs, summing to 20 s.", "r²SCAN relaxation, 2 runs (6 atoms): 8 s (245 k-points, 2 steps) and 9 s (72 k-points, 7 steps) on 4 vCPUs (AMD EPYC).", "r²SCAN0 relaxation (6 atoms, 3×3×3 k-mesh, 4 steps): 8 s on 16 vCPUs (AMD EPYC).", "r²SCAN single point with band energies, 2 runs (6 atoms, 72 k-points): 4 s (bands at 11 k-points) and 7 s (bands at 96 k-points) on 4 vCPUs (AMD EPYC).", "r²SCAN0 single point with band energies (6 atoms, 32 k-points, bands at 3 k-points): 7 s on 16 vCPUs (AMD EPYC).", "Together these used 7.2 vCPU-minutes."]}}